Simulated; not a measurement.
{"formula": "ZrP2S6", "space_group": "P4_2/m", "property": "quasiparticle band gap", "method": {"name": "G₀W₀ from r²SCAN, without phonons or spin–orbit coupling, but for the values that name the coupling", "program": "dft", "known_error": "In our tests on nine chalcogenides, nitrides and silicides of early transition metals, G₀W₀ from r²SCAN missed the measured gap by 0.15 eV on average, and was usually too wide."}, "notes": ["For the gap with spin–orbit coupling, each band edge is moved as the coupling moves it in r²SCAN.", "Excitons absorb light below this gap: by some tens of meV in a covalent semiconductor, by up to several tenths of an eV in an oxide, and by 1 to 4 eV where molecular ions or separate groups, such as NO₂⁻ or VO₄³⁻, hold them.", "The DFT code gives the quasiparticle levels, and our own scripts extrapolate them in plane waves and k-points and interpolate them onto a denser mesh of k-points."], "values": {"band_gap_eV": 2.91, "gap_type": "indirect", "valence_top_at": "Γ", "conduction_bottom_at": "M", "least_direct_gap_eV": 3.26, "least_direct_gap_at": "M", "numerical_error_eV": 0.05, "quasiparticle_weight_at_valence_top": 0.75, "quasiparticle_weight_at_conduction_bottom": 0.76, "gap_between_the_same_states_in_r²SCAN_eV": 1.9, "gap_between_the_same_states_with_bare_exchange_eV": 9.2, "band_gap_with_spin_orbit_eV": 2.9, "least_direct_gap_with_spin_orbit_eV": 3.25}, "structure": {"cell": {"a": 6.8, "c": 9.548}, "sites": [["Zr", "2e", 0, 0, 0.25], ["P", "4j", 0.0554, 0.3431, 0], ["S", "4j", 0.1807, 0.8405, 0], ["S", "8k", 0.207, 0.3066, 0.1791]], "relaxed_in": "r²SCAN", "starting_structure": "a calculated one from the Materials Project"}, "ground_state": {"method": "r²SCAN", "program": "dft", "energy_above_hull_meV_per_atom": 0, "band_gap_eV": 1.9, "magnetic_order": "none"}, "notes_on_the_results": {"notes": ["On 16 k-points, with the screening and the empty bands cut off at 100 eV, G₀W₀'s gap is an unconverged 2.87 eV. Extrapolating the mesh, from 4 and 16 points, changes that by 0.00 eV. Extrapolating the basis, by runs with harder PAW files and cutoffs of up to 260 eV on a coarser mesh, and by a remainder that is fitted to higher cutoffs in small cells, changes it by +0.05 eV. The numerical error is about ±0.05 eV, mostly from the basis.", "Spin–orbit coupling changes r²SCAN's gap by under 0.02 eV."]}, "run_times": {"this_property": ["G₀W₀@r²SCAN quasiparticle energies with their ground state, 4 runs (18 atoms): from 22 s (2 k-points, 1,060 bands, 100 eV screening cutoff) to 98 s (2 k-points, 2,183 bands, 165 eV screening cutoff) on 4 vCPUs (AMD EPYC), summing to 3.1 min.", "G₀W₀@r²SCAN quasiparticle energies with their ground state (18 atoms, 16 k-points, 1,060 bands, 100 eV screening cutoff): 25 s on 16 vCPUs (AMD EPYC).", "G₀W₀@r²SCAN quasiparticle energies with their ground state (18 atoms, 2 k-points, 4,261 bands, 260 eV screening cutoff): 38 s on 60 vCPUs (AMD EPYC).", "r²SCAN single point with band energies, 2 runs (18 atoms, 36 k-points, bands at 1 k-point): 9 to 12 s each on 4 vCPUs (AMD EPYC).", "r²SCAN+SOC single point with band energies (18 atoms, 36 k-points, with a search for the band edges over many further k-points): 16 s on 16 vCPUs (AMD EPYC).", "Together these used 63 vCPU-minutes."]}}